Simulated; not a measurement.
{"material": "amorphous La₅₇Ta₃₇Ba₆ oxide", "nominal_atomic_percent": {"Ba": 2.11, "La": 20.07, "O": 64.79, "Ta": 13.03}, "how_its_cells_were_made": "The learned potential PET-MAD-S 1.6 cooled 6 melts of about 100 atoms (starting temperature 4100 to 4500 K) at 91 to 98 K/ps, with its pressure corrected to DFT's, to 45% of their starting temperature, and then to 300 K in a few ps. VASP, in r²SCAN+rVV10 without spin, then relaxed each glass's atoms and volume at 0 K. Springs kept the hot anions from pairing. So fast a quench leaves more disorder than a real glass has, and the composition may really crystallise or unmix.", "cell": "Number 2 of 5. One cell's values scatter about the glass's.", "atoms_in_the_cell": {"Ba": 2, "La": 21, "O": 66, "Ta": 13}, "structure": {"method": "A learned potential's quench, last relaxed in r²SCAN+rVV10 by our DFT code.", "cubic_cell_side_angstrom": 11.529, "positions_angstrom": {"Ba": [[6.17, 3.84, 9.2], [8.72, 6.29, 6.4]], "La": [[6.94, 10.15, 2.28], [9.22, 1.48, 3.18], [3.2, 10.25, 1.91], [9.77, 1.18, 10.9], [11.46, 3.39, 5.34], [6.35, 7.12, 0.35], [6.79, 4.18, 3.92], [0.68, 3.6, 9.03], [5.51, 7.93, 8.05], [9.22, 10.2, 5.68], [0.67, 7.32, 7.99], [2.91, 10.07, 6.41], [3.67, 1.8, 4.04], [5.0, 7.3, 4.1], [1.04, 2.29, 1.58], [11.2, 9.35, 0.99], [0.11, 11.4, 8.34], [9.89, 4.78, 1.69], [1.81, 6.14, 0.07], [6.78, 0.01, 8.81], [3.38, 1.45, 10.89]], "O": [[2.39, 7.22, 3.6], [1.03, 9.3, 3.22], [6.15, 1.95, 4.71], [3.04, 1.06, 1.8], [1.94, 3.37, 3.64], [3.55, 5.21, 4.87], [0.58, 1.54, 10.35], [2.94, 3.02, 8.98], [1.47, 9.5, 8.78], [4.8, 3.33, 2.73], [0.55, 11.35, 1.77], [10.23, 7.94, 4.91], [8.47, 6.06, 3.21], [0.57, 5.73, 4.54], [0.77, 4.98, 1.95], [4.81, 3.34, 6.99], [7.42, 9.3, 9.66], [5.07, 5.4, 11.11], [4.49, 0.53, 6.31], [4.56, 8.49, 6.02], [3.32, 5.71, 1.92], [10.38, 7.49, 10.43], [7.24, 1.97, 7.58], [9.96, 8.99, 7.84], [2.27, 7.15, 9.6], [2.53, 2.81, 6.21], [0.1, 10.85, 5.78], [2.37, 11.24, 4.21], [9.75, 3.65, 3.74], [10.09, 10.19, 10.47], [11.16, 2.28, 7.51], [5.25, 8.59, 1.99], [4.83, 1.25, 9.04], [2.81, 3.71, 0.38], [10.31, 2.51, 1.17], [6.41, 5.96, 5.28], [5.57, 0.2, 1.04], [8.57, 8.51, 1.52], [9.31, 0.59, 8.56], [5.32, 2.81, 0.07], [7.43, 1.64, 10.53], [4.48, 5.87, 7.76], [9.34, 1.2, 5.75], [0.08, 1.49, 3.82], [7.72, 8.64, 4.21], [1.28, 8.25, 5.92], [6.99, 10.62, 6.65], [5.1, 10.87, 3.93], [1.72, 5.12, 7.3], [4.07, 9.63, 8.48], [2.26, 0.51, 7.79], [7.51, 2.84, 1.97], [9.18, 3.67, 9.3], [10.17, 10.45, 3.47], [8.27, 0.38, 1.18], [8.41, 5.51, 11.43], [4.63, 8.11, 10.45], [10.92, 7.4, 2.48], [3.18, 10.64, 11.06], [8.27, 6.83, 9.01], [10.65, 5.66, 8.23], [1.85, 8.56, 0.32], [5.89, 5.59, 2.09], [7.71, 11.36, 4.13], [9.19, 3.87, 6.41], [11.19, 4.97, 10.86]], "Ta": [[6.17, 0.16, 5.22], [9.55, 5.46, 9.88], [3.62, 1.82, 7.59], [9.08, 7.77, 3.21], [2.98, 9.02, 10.05], [4.57, 4.36, 1.12], [0.45, 11.15, 3.9], [6.75, 1.62, 0.74], [0.63, 7.73, 4.25], [3.47, 4.71, 6.69], [2.08, 5.24, 3.34], [9.23, 8.72, 9.53], [9.07, 2.21, 7.3]]}}, "density": {"method": "The volume that VASP's r²SCAN+rVV10 gave after the learned potential's quench.", "known_error": "It was 4% from the measured density (root mean square) in 45 oxide glasses and dense films.", "g_per_cm3": 7.15}, "thermal_conductivity": {"method": "Calculated by the harmonic theory of Allen and Feldman, in r²SCAN+rVV10 without spin, by our plane-wave PAW DFT code. That relaxed the cell's atoms again at its volume, to 0.003 eV/Å, and found its force constants by perturbation theory, at 500 eV and Γ. They were interpolated to 4×4×4 wavevectors, with the long-ranged forces of the Born charges. A mode's diffusivity sums its couplings to the others by the heat flux, and we gave that sum's delta function a Gaussian's standard deviation of 0.89 meV, which is four spacings of the lower half of the modes. The modes have Bose–Einstein statistics, and the structure is frozen at every temperature. Anharmonicity, the long free paths of sound waves, any electrons' heat and a film's interfaces are left out.", "known_error": "It usually reads low, and it failed its check on films. For about 55 bulk oxide glasses at room temperature, it gave a median 0.8 of the measured value, and 0.65 to 1.1 for eight in ten. About a quarter of those were measured as diffusivities, which we multiplied by our own heat capacities. For 19 oxide and nitride films the median was 0.8 too, but that range was 0.5 to 1.6, and it predicted the changes between one laboratory's films no better than assuming none. In–Zn and In–Ga–Zn oxides read 0.45 to 0.75, and no oxide of Hf or Zr could be checked. Other temperatures are nearly unchecked, and the cold values can be much lower still, as Si₃N₄'s was at 100 K.", "cautions": ["Some of these results are doubtful; see the notes after them."], "at_300_k_w_per_m_k": 0.684, "along_x_y_and_z_at_300_k_w_per_m_k": [0.652, 0.763, 0.637], "by_temperature_w_per_m_k": {"100 K": 0.382, "150 K": 0.5, "200 K": 0.584, "250 K": 0.643, "300 K": 0.684, "400 K": 0.735, "500 K": 0.762, "600 K": 0.779}, "notes_on_the_results": {"cautions": ["In this cell, some interpolated modes away from Γ are imaginary, and are left out."]}}, "dielectric_response": {"method": "Perturbation theory in r²SCAN+rVV10 by our DFT code, on a shifted 2×2×2 mesh, with the ions' part from the harmonic modes at Γ. One soft mode can dominate that part in a cell.", "known_error": "These weren't themselves checked against measurements. In 356 oxide cells both constants were a median 2% above those of a method in VASP, whose static constant erred by about 25% against measured oxides. That one was 1.6 to 1.8 times too high for five of nine films with much La or Zr, and only 0.4 to 0.6 of the four highest measured constants, those of Nb₂O₅, SrTa₂O₆, LaLuO₃ and a bismuth borate.", "electronic_dielectric_constant": 4.27, "static_dielectric_constant": 27.3, "mean_born_charges_e": {"Ba": 2.88, "La": 4.23, "O": -2.52, "Ta": 5.52}}, "notes_on_the_results": {"remarks": ["One melt gave no relaxation. The relaxation stalled."]}, "run_times": ["r²SCAN+rVV10 relaxation, perturbation theory with a field and Allen–Feldman sums in our DFT code (102 atoms): 637 s on 16 vCPUs (AMD EPYC)."]}